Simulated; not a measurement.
{"formula": "CuAuIn2Te4", "space_group": "I-4", "property": "quasiparticle band gap", "method": {"name": "G₀W₀ from HSE06 with the DFT code's correction for the incomplete basis, without phonons or spin–orbit coupling", "program": "The DFT code, with the basis correction from", "known_error": "In our tests on 40 compounds of Cu, G₀W₀ from HSE06 with the basis correction and the self-energy's diagonal alone missed 27 measured band gaps by 0.2 eV on average (by 5% in the median) and by 0.9 at worst, and was too wide in 20 and too narrow in 7. It lay from 0.15 eV above to 0.96 eV above the 13 measured optical gaps, which excitons can lower, and differed from them by 14% in the median. Spin–orbit coupling was included in 1 of those tests."}, "notes": ["Spin–orbit coupling on Au, In and Te can narrow the gap by tenths of an eV or more where their p or d states form a band edge, above all a degenerate one."], "values": {"band_gap_eV": 0.72, "gap_type": "direct", "valence_top_at": "Γ", "conduction_bottom_at": "Γ", "least_direct_gap_eV": 0.72, "numerical_error_eV": 0.25, "quasiparticle_weight_at_valence_top": 0.75, "quasiparticle_weight_at_conduction_bottom": 0.77, "gap_between_the_same_states_in_HSE06_eV": 0.57, "gap_between_the_same_states_with_bare_exchange_eV": 5.6, "band_gap_with_spin_orbit_eV": null}, "structure": {"cell": {"a": 6.293, "c": 12.62}, "sites": [["Cu", "2a", 0, 0, 0], ["Au", "2c", 0, 0.5, 0.25], ["In", "2b", 0, 0, 0.5], ["In", "2d", 0, 0.5, 0.75], ["Te", "8g", 0.2267, 0.2386, 0.1202]], "relaxed_in": "r²SCAN+rVV10", "starting_structure": "a calculated one from the Open Quantum Materials Database"}, "ground_state": {"method": "r²SCAN+rVV10", "program": "dft", "energy_above_hull_meV_per_atom": 25, "band_gap_eV": 0.09, "band_gap_with_spin_orbit_eV": 0.0, "magnetic_order": "none"}, "notes_on_the_results": {"notes": ["On 64 k-points, with the screening and the empty bands cut off at 100 eV, G₀W₀'s gap is an unconverged 0.52 eV between the final edge states. Extrapolating the mesh, from 27 and 64 points, changes that by +0.05 eV. The DFT code's own correction for the incomplete basis, taken from two further runs on that finer mesh, one without it and one with it and with the program's own choice of bands and screening cutoff, changes it by +0.15 eV. The numerical error is about ±0.25 eV, mostly from the basis. The basis's share of that error isn't measured for this crystal, but is taken as 40% of the correction, and at least 0.25 eV.", "The compact d levels of Au and Cu converge very slowly with the basis in GW, so where they form a band edge, the gap rests on the DFT code's correction for that basis, and may be off by a few tenths of an eV. Its accuracy isn't established for Au, where the error may be larger.", "Spin–orbit coupling leaves r²SCAN with little or no gap, so its effect isn't estimated.", "The gap with spin–orbit coupling isn't given. The coupling's effect is taken from r²SCAN's band edges, and without a hybrid the crystal has hardly any gap.", "As is usual, this G₀W₀ takes only the self-energy's diagonal, and linearises the quasiparticle equation. The weights Z are from the runs without the basis correction.", "The DFT code gives the quasiparticle levels and their correction for the basis, and our own scripts extrapolate them in k-points and interpolate them onto a denser mesh of k-points."]}, "run_times": {"this_property": ["G₀W₀@HSE06 quasiparticle energies with their ground state (8 atoms, 3×3×3 k-mesh, 631 bands, 100 eV screening cutoff): 42 s on 16 vCPUs (Intel Xeon).", "G₀W₀@HSE06 quasiparticle energies with their ground state (8 atoms, 4×4×4 k-mesh, 631 bands, 100 eV screening cutoff): 86 s on 60 vCPUs (Intel Xeon).", "r²SCAN+rVV10 single point with band energies (8 atoms, 200 k-points, bands at 11 k-points): 26 s on 4 vCPUs (Intel Xeon).", "G₀W₀@HSE06 quasiparticle energies without the basis correction, with their ground state (8 atoms, 4×4×4 k-mesh, 631 bands, 100 eV screening cutoff): 5.2 min on 4 vCPUs (Intel Xeon).", "G₀W₀@HSE06 quasiparticle energies with the basis correction, with their ground state (8 atoms, 4×4×4 k-mesh, 385 bands, 100 eV screening cutoff): 4.6 min on 4 vCPUs (Intel Xeon).", "r²SCAN single point, 2 runs (8 atoms): 9 s (36 k-points) and 14 s (144 k-points) on 4 vCPUs (AMD EPYC).", "r²SCAN single point with band energies, 3 runs (8 atoms, 5×5×5 k-mesh): from 11 s (bands at 3 k-points) to 31 s (bands at 80 k-points) on 4 vCPUs (AMD EPYC), summing to 58 s.", "r²SCAN+SOC single point with band energies (8 atoms, 75 k-points, with a search for the band edges over many further k-points): 99 s on 16 vCPUs (Intel Xeon).", "r²SCAN single point with band energies (8 atoms, 5×5×5 k-mesh, bands at 2 k-points): 16 s on 4 vCPUs (Intel Xeon).", "Together these used 2.8 vCPU-hours."]}}